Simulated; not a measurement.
{"formula": "Y2CuAg", "space_group": "P4/mmm", "property": "optical response and colour of a metal", "method": {"name": "r²SCAN", "program": "dft", "known_error": "In our tests on 21 metals, its reflectance near 633 nm missed the measured one by 4 percentage points in the median, but by 19 to 28 in copper, TiN and AuAl₂, and in an earlier test by 38 in VN."}, "notes": ["The spectrum is that of independent particles, without local fields or spin–orbit coupling. The free electrons' damping isn't calculated, but taken as 0.1 eV. The transitions between bands are smeared by 0.1 eV, and their lifetimes, which would smooth peaks and dips, are left out.", "A reflectance is a flat surface's at normal incidence, and the colour is that of its mirror reflection in daylight. They and ε are means over polarisations. The film is free-standing and has that mean ε, and the sunlight is AM1.5G. The sphere is far smaller than the wavelength, and a value for a range is a mean over photon energy.", "r²SCAN puts the filled d bands of Cu and Ag too high, so any transitions from them begin too low, in a true metal by some tenths of an eV.", "The lowest plasmon is taken as the first energy at which ε₁ rises through zero with an ε₂ under 2, or under 5 if that zero is sharp. The strongest peak of energy loss can lie far higher. Over 8 eV ε₁ often grazes zero, so the plasmon can be many eV wide, and another zero could have counted. Its energy hasn't been tested against measurement."], "structure": {"cell": {"a": 3.531, "c": 7.147}, "sites": [["Y", "2g", 0, 0, 0.2363], ["Cu", "1c", 0.5, 0.5, 0], ["Ag", "1d", 0.5, 0.5, 0.5]], "relaxed_in": "r²SCAN", "starting_structure": "a calculated one from the Alexandria database"}, "values": {"unscreened_plasma_energy_of_free_electrons_eV": 4.73, "least_unscreened_plasma_energy_over_polarisations_eV": 4.51, "polarisation_of_plasmon_and_onset": "none, as they are those of the mean ε", "lowest_plasmon_eV": 11.73, "interband_onset_eV": null, "reflectance_percent": {"450 nm": 37, "550 nm": 41, "633 nm": 50, "650 nm": 53}, "permittivity_at_633_nm": {"ε1": -3.5, "ε2": 6.6}, "interband_ε2": {"0.5 eV": 72, "0.75 eV": 51, "1 eV": 30, "1.25 eV": 13, "1.5 eV": 7.2, "2 eV": 6.4, "3 eV": 5.5, "5 eV": 7.2}, "plasmonic_quality_−ε1/ε2_at_633_nm": 0.53, "colour_CIELAB": {"L*": 71, "a*": 3, "b*": 6, "C*": 7}, "sunlight_absorbed_by_an_opaque_piece_percent": 38, "daylight_through_a_10_nm_film_percent": 49, "width_of_hyperbolic_range_eV": 0.0, "absorption_of_a_small_sphere_in_water_um2_per_um3": {"400 to 700 nm": 32, "700 to 1350 nm": 6.8}, "mean_interband_ε2_from_800_to_2500_nm": 32}, "ground_state": {"method": "r²SCAN", "program": "dft", "energy_above_hull_meV_per_atom": 12, "magnetic_order": "none"}, "notes_on_the_results": {"notes": ["The free electrons' plasma energy is 4.73 eV (4.8 across c and 4.5 along c). The mean ε₁ first rises through zero at 2.87 eV, but with an ε₂ of 5.9 that is too damped to count as a plasmon. The lowest zero that is sharp, or has little loss, is the plasmon at 11.73 eV.", "Up to 8 eV, the mean ε₂ of the transitions between bands has local peaks of 7.6 at 2.4 eV and 9.3 at 4.2 eV. It is already over 1 at 0.3 eV, the lowest energy that is looked at, so no onset is given. A clear window, in which it stays under 1 just above the plasmon, is looked for only where the plasmon lies under 5 eV.", "At 633 nm, depending on the polarisation, it reflects 51% across c and 48% along c, a contrast of 3 points.", "Between 0.5 and 5 eV, a small sphere of it in water absorbs with its most prominent peak at 2.84 eV, where its cross-section for each volume is 38 μm² per μm³ and ε is −0.58 + 6.4i for the polarisation that absorbs most. By 5 eV that cross-section has risen further, to 69. The sphere's plasmon needs ε₁ near −3.5 and a small ε₂.", "From 4.32 eV to 4.74 eV, ε₁ is negative for one polarisation and positive for another, and that is the widest of several such stretches. But to count as hyperbolic it has to be larger in size than ε₂ in both, and no such range is 0.05 eV wide. Within that stretch it comes nearest at 4.44 eV, where ε is 1.2 + 9.5i across c and −0.81 + 8.3i along c."]}, "run_times": {"this_property": ["r²SCAN single point with independent-particle optics (4 atoms, 648 k-points, 324-point k-mesh for the optics, 68 bands, k·p interpolation between the k-points): 34 s on 4 vCPUs (AMD EPYC)."]}}